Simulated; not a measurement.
{"formula": "Zr2PdZn3", "space_group": "Fmmm", "property": "orbital make-up of the electronic states", "method": {"name": "r²SCAN, with Löwdin's projections of the states", "program": "our DFT code", "known_error": "In our tests on 61 crystals, our DFT code and VASP agreed within 0.05 eV on a centre and 1 point on a share nine times in ten, but another choice of orbitals often changes a share by 10 to 60% of itself, and typically moves a centre by 0.1 eV, or by 0.3 for an early metal's d and 0.7 for a metal's p."}, "notes": ["Our DFT code projects the states on free atoms' orbitals, made orthogonal by Löwdin's method, and our own script averages over energy, so counts and shares are approximate.", "A shell's centre is the mean energy of the middle 80% of its filled states, over all its element's atoms, and its marks are the means around their 10% and 90% points. Its count includes its share of the bonds, so a formally empty shell has one too.", "In our tests against measurement (in arXiv:1505.05245 and arXiv:2007.11150), r²SCAN put the d states of Zn and Cd 1.6 to 3.2 eV too high.", "Energies are from the Fermi level, and states are counted down to −12 eV, or −17 for Zr 4d and Zn 3d. A shell may have gaps between its marks, so its centre is a mean and needn't be a level. Weight in a distant band can pull a mark far out, and the centre too.", "Densities of states are of both spins, and are converged to about 5%, except beside narrow peaks and in dips. Those at the Fermi level are averaged over about 0.1 eV, so beside a steep edge they take in its tail.", "The rest of the states lies in shells that aren't named, such as most elements' outer s, or in no orbital, as between the atoms. Most metals' empty p shells aren't projected on, so their neighbours' counts and shares take in part of that weight."], "values": {"filled_shells": {"Zr 4d": {"electrons_per_atom": 3.5, "centre_eV": -2.07, "lower_mark_eV": -5.5, "upper_mark_eV": -0.3}, "Pd 4d": {"electrons_per_atom": 9.3, "centre_eV": -3.52, "lower_mark_eV": -4.7, "upper_mark_eV": -2.3}, "Zn 3d": {"electrons_per_atom": 9.9, "centre_eV": -7.49, "lower_mark_eV": -7.9, "upper_mark_eV": -7.1}}, "states_at_the_fermi_level_per_eV_per_atom": 0.51, "mean_states_per_eV_per_atom_in_ranges_from_the_fermi_level": {"−1.5 to 0 eV": 0.6, "−0.3 to 0 eV": 0.53, "0 to 0.3 eV": 0.61, "0 to 1.5 eV": 0.57}, "shares_at_the_fermi_level_percent": {"Zr 4d": 63, "Pd 4d": 6, "Zn 3d": 1, "the rest": 30}, "states_at_the_fermi_level_per_eV_per_atom_of_its_element": {"Zr 4d": 0.97, "Pd 4d": 0.2, "Zn 3d": 0.013}}, "structure": {"cell": {"a": 5.762, "b": 8.966, "c": 15.502}, "sites": [["Zr", "8f", 0.25, 0.25, 0.25], ["Zr", "8g", 0.2454, 0, 0], ["Pd", "8i", 0, 0, 0.1666], ["Zn", "8i", 0, 0, 0.3353], ["Zn", "16m", 0, 0.2474, 0.4178]], "relaxed_in": "r²SCAN", "starting_structure": "a calculated one from the Alexandria database"}, "ground_state": {"method": "r²SCAN", "program": "our DFT code", "energy_above_hull_meV_per_atom": 44, "magnetic_order": "none"}, "notes_on_the_results": {"notes": ["Within 1.5 eV of the Fermi level the density of states, per eV and atom and averaged over about 0.1 eV, is highest (0.76) at −1.25 eV. Within 1.5 eV of the Fermi level it is lowest (0.49) at −0.60 eV."]}, "run_times": {"this_property": ["Our DFT code, r²SCAN single point with density of states (12 atoms, 8×8×8 k-mesh, 14×14×14 k-mesh for the density of states): 44 s on 16 vCPUs (AMD EPYC)."]}}